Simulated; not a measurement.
{"formula": "Zr3O3N2", "space_group": "Cm", "property": "second-order optical susceptibility", "method": {"name": "r²SCAN perturbation theory to third order, for the electrons at low frequency with the ions held", "program": "The DFT code, with our own scripts for the figures over directions", "known_error": "In our tests on 17 crystals with gaps over 1.5 eV in r²SCAN, a main entry was typically 15% from the one measured with infrared light and at worst 3 times it, in NaNO₂, and small entries were far rougher."}, "notes": ["The response has local fields but no excitons, and keeps r²SCAN's own gap, which is about 3.3 eV on its k-mesh, though a mesh can miss the band edges.", "d is half of χ⁽²⁾, in Voigt's notation with x, y and z along a, b and c. Symmetry, and Kleinman's at low frequency, gives the entries that aren't listed, and all change sign in the inverted crystal.", "A powder's d is Kurtz and Perry's root mean square over orientations, which ignores phase matching. The largest d is a size, without its sign.", "Miller's ratio is the powder's d over the cube of the mean linear susceptibility.", "The remaining notes are on the crystal's structure and ground state.", "The gap in r²SCAN is typically 20 to 30% too narrow, by our tests."], "caution": "The crystal's structure or ground state is in some doubt; see the notes after the results.", "structure": {"cell": {"a": 10.695, "b": 4.01, "c": 10.71, "beta": 90.59}, "sites": [["Zr", "2a", 0, 0, 0], ["Zr", "2a", 0.0063, 0, 0.3839], ["Zr", "2a", 0.045, 0, 0.6924], ["Zr", "2a", 0.6716, 0, 0.193], ["Zr", "2a", 0.7194, 0, 0.5], ["Zr", "2a", 0.7266, 0, 0.8834], ["O", "2a", 0.1098, 0, 0.1952], ["O", "2a", 0.171, 0, 0.8634], ["O", "2a", 0.6166, 0, 0.7005], ["O", "2a", 0.8183, 0, 0.3289], ["O", "2a", 0.8206, 0, 0.0631], ["O", "2a", 0.9075, 0, 0.5561], ["N", "2a", 0.1601, 0, 0.5226], ["N", "2a", 0.565, 0, 0.3633], ["N", "2a", 0.5686, 0, 0.0188], ["N", "2a", 0.9092, 0, 0.8292]], "relaxed_in": "r²SCAN", "starting_structure": "a calculated one from the Materials Project"}, "values": {"powder_d_pm_per_V": 4.92, "largest_d_with_pump_and_harmonic_polarised_alike_pm_per_V": 8.3, "light_polarised_for_that_d": "at θ = 30° from z and φ = 0° from x", "d_pm_per_V": {"d13": -5.93, "d12": 3.98, "d32": 3.28, "d11": 3.13, "d33": -2.61, "d31": -0.51}, "refractive_indices_for_light_polarised": {"at θ = 51° from z and φ = 0° from x": 2.27, "at θ = 39° from z and φ = 180° from x": 2.344, "along b": 2.353}, "miller_ratio_pm_per_V": 0.058}, "ground_state": {"method": "r²SCAN", "program": "dft", "energy_above_hull_meV_per_atom": 37, "magnetic_order": "none"}, "notes_on_the_results": {"notes": ["The remaining notes are on the crystal's structure and ground state.", "Another structure of this formula, one from the Materials Project in space group Cm too but with its atoms arranged differently, lies 34 meV per atom below the crystal."]}, "run_times": {"this_property": ["r²SCAN DFPT Raman tensors and χ⁽²⁾ with their ground state (16 atoms, 12 k-points, 96-point k-mesh for the density and further k-points of its own for the field's response): 96 s on 16 vCPUs (AMD EPYC)."]}}